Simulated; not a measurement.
{"film": "amorphous Ga–Zn oxide (Ga:Zn = 2:1)", "defect": "two H in an oxygen vacancy", "method": "Plane-wave PAW DFT in VASP 6.6.1, with the potentials In_d, Ga_d_GW, Zn, O and H, at 450 eV, in a periodic amorphous cell of about 72 metal atoms, made self-consistent at the one k-point (¼, ¼, ¼). Each run begins with a rough one in PBEsol, which in a charged cell gives a BRMIX warning, as it starts from neutral atoms. Every run is a single point at a structure that r²SCAN relaxed in our DFT code, in a cell that a learned potential had quenched. A defect's structure is a minimum from a search about one site. It needn't be the lowest there, nor its charge the stable one. The cell has one defect for about 100 O, and a uniform background cancels any charge. Its O are matched to the perfect film's by the least movement, which also names any vacant site, and a distance from the defect is from the nearest of that site and its H. r²SCAN and LAK are meta-GGAs, and HSE06 is a screened hybrid. A quadrupole coupling, as NMR sees it, is C_Q = eQV_zz/h, where V_zz is the largest principal value in size of the electric field gradient at the nucleus, with the atoms at rest and no spin. η is that tensor's asymmetry, from 0 to 1, and near 1 the sign of C_Q means little. Q is 2.85783 for ²H, −25.58 for ¹⁷O, 772 for ¹¹⁵In, 107 for ⁷¹Ga and 122 for ⁶⁷Zn, in mb (Pyykkö, Mol. Phys. 116, 1328, 2018), the last good to 8%. The cores are frozen, so their polarisation is left out. The atoms described are any H, any hydroxyl's O, the nearest metal to any H on metal and, where electrons are trapped, the nearby metal or pair of metals whose spheres gain most s electrons in r²SCAN. Beside an H, those must also match the metals that hold the electrons in our DFT code. If that leaves no O or no metal, the most changed one is added, which is that within 4 Å whose 1s level the defect moves most, up or down. In, Ga and Zn count as bonded to O within 2.65, 2.35 and 2.5 Å, and to H within 2.45, 2.2 and 2.25, and H to O within 1.3.", "film's_making": "The film is modelled by 8 cubic, periodic and stoichiometric cells of 168 atoms, with no surface and no hydrogen of their own. A learned potential cooled each from a melt, at 10 K/ps from 1,900 to 700 K, at no pressure. r²SCAN relaxed the cells to zero pressure, though a cube keeps a shear stress of about 1 GPa, and aged them: it put a vacancy (neutral, and +2) or a proton at each O, or a hydride beside each metal atom, relaxed, undid that and relaxed again, and kept any form that was over 0.04 eV lower with no O–O or metal–metal bond. A wider search can still find lower ones. A sputtered or ALD film isn't made so, and its structure may differ.", "known_errors": "Against PySCF's r²SCAN with all electrons in 11 small molecules, the gradients at In, Ga and Zn were on average 10 to 12% too small with the usual potentials, and 2 to 4% with semicore ones, which free the next s and p shells. With either they were about 4% too small at O, and 3% too large at H. In four cells of amorphous InGaZnO₄, semicore potentials raised In's by 10%, Ga's by 9% and Zn's by 4%. No value here is corrected for that. In five defects' cells with the usual potentials, a cutoff of 600 eV or four k-points moved an element's in r²SCAN by under 1% on average. No larger cell was tried, and no second code has repeated a film.", "lab_check": "Against seven measured couplings of Zn, Ga and O in crystalline oxides and hydroxides, r²SCAN's median miss was 20%, which misses our bar of 15%, LAK's 20% and HSE06's 18%. r²SCAN's were 20 to 26% too small at three Ga, 43% at the one Zn, and up to 17% too large at three O. With semicore potentials, which we tried afterwards, its median miss was 18%. We found none at In or H, or in a film.", "series": "Quadrupole couplings: pairs of H in oxygen vacancies in amorphous Ga–Zn oxide (Ga:Zn = 2:1)", "cell": {"name": "cell 6, site 79", "atoms_with_no_defect": "Ga48 Zn24 O96", "side_Å": 12.84, "film's_density_g/cm³": 5.08}, "charge": "+2", "hydrogen_is": "one H on metal and a hydroxyl", "metals_about_the_vacant_site_in_the_perfect_film": "Ga2Zn", "atoms_within_4_Å_of_the_defect_or_described_below,_by_their_numbers_in_this_cell,_xyz_in_Å": "the vacant site: 0.33 -0.51 3.36; H 167: 0.00 0.00 0.00; H 168: -0.74 3.26 -0.87; O 79: -0.94 2.31 -0.74; O 128: 0.19 0.61 2.31; Ga 40: 1.42 -0.72 0.18; O 131: -0.72 -1.48 4.21; Ga 35: -1.33 -0.22 2.98; Ga 24: 0.19 1.77 0.75; Ga 20: 1.46 1.06 3.69; Zn 52: 1.01 -2.13 4.60; O 106: 2.27 -0.56 4.42; Ga 8: -2.82 2.04 -1.05; O 137: 0.26 5.42 -0.21; O 157: 1.83 1.97 -0.03; O 120: -1.89 -1.68 -1.02; O 105: 2.35 -0.37 -1.45; O 101: -0.20 3.26 1.87; O 95: -1.30 3.43 -3.65; O 90: 1.46 -2.50 -0.31; O 121: 2.60 -0.45 1.54; O 129: -3.60 3.66 -1.20; O 160: -1.99 1.35 3.79; O 96: 0.44 2.15 4.77; Ga 23: -0.11 2.01 -3.71; Zn 60: -1.49 6.31 -0.43; Ga 10: 0.58 4.93 1.53; O 117: 1.55 2.48 -2.99; O 135: -2.59 -1.25 2.17; Ga 22: -0.72 5.20 -3.47; Ga 32: 2.45 1.45 -1.73; Ga 41: -1.86 -1.40 5.72; Zn 68: -1.90 -0.67 -2.67; O 136: -3.19 0.95 0.40; O 77: -1.80 6.11 -2.29; Zn 66: 3.52 -1.50 2.96; Zn 49: -3.19 -1.06 0.29; O 103: -0.76 -0.27 -6.29; O 154: -0.27 0.17 -3.41; O 116: 1.03 5.46 -2.89; Ga 26: -0.83 1.52 5.98; O 86: 2.93 1.96 3.09; Ga 0: 1.78 5.89 -1.18; O 73: -3.05 0.90 -2.49; O 161: -3.13 3.42 2.07; O 94: -0.49 -4.24 3.49; Ga 42: 2.69 -2.22 -1.65; O 78: 1.88 -3.71 4.94; Ga 6: -1.52 -3.44 -1.22; Ga 21: 3.20 0.01 6.05; O 115: 3.00 4.51 -1.40", "about_this_form": ["The film doesn't go back once this defect is undone, so its changes include a lasting rearrangement."], "nuclei": [{"nucleus": "²H of atom 167", "is": "an H on metal", "neighbours_(and_how_many_O_each_metal_has)": "Ga at 1.60 Å (3 O), Ga at 1.94 Å (4 O); nearest O at 2.40 and 2.60 Å", "C_Q_MHz": {"r²SCAN": 0.064, "LAK": 0.067, "HSE06": 0.065}, "η": {"r²SCAN": 0.34, "LAK": 0.33, "HSE06": 0.36}}, {"nucleus": "²H of atom 168", "is": "a hydroxyl's H", "neighbours_(and_how_many_O_each_metal_has)": "nearest O at 0.973 and 2.47 Å; its O has Ga at 1.93 Å (4 O), Ga at 1.95 Å (4 O)", "C_Q_MHz": {"r²SCAN": 0.28, "LAK": 0.281, "HSE06": 0.281}, "η": {"r²SCAN": 0.09, "LAK": 0.09, "HSE06": 0.09}}, {"nucleus": "¹⁷O of atom 79", "is": "a hydroxyl's O", "neighbours_(and_how_many_O_each_metal_has)": "Ga at 1.93 Å (4 O), Ga at 1.95 Å (4 O); H at 0.973 Å", "from_the_defect_Å": 0.97, "in_the_perfect_film": "Ga at 1.81 Å (4 O), Ga at 1.84 Å (4 O), Zn at 2.05 Å (4 O)", "moved_from_there_Å": 0.64, "in_the_perfect_film_in_r²SCAN": {"C_Q_MHz": 4.34, "η": 0.47}, "C_Q_MHz": {"r²SCAN": 7.15, "LAK": 6.97, "HSE06": 7.28}, "η": {"r²SCAN": 0.77, "LAK": 0.88, "HSE06": 0.74}}, {"nucleus": "⁷¹Ga of atom 40", "is": "the nearest metal to an H on metal", "neighbours": "O at 1.82, 1.84 and 1.91 Å; H at 1.60 Å; nearest metal Ga at 2.68 Å", "from_the_defect_Å": 1.6, "in_the_perfect_film": "O at 1.83, 1.85, 1.90 and 1.93 Å; nearest metal Ga at 2.77 Å", "moved_from_there_Å": 0.36, "in_the_perfect_film_in_r²SCAN": {"C_Q_MHz": 19.5, "η": 0.56}, "C_Q_MHz": {"r²SCAN": 20.7, "LAK": 20.9, "HSE06": 21.3}, "η": {"r²SCAN": 0.59, "LAK": 0.57, "HSE06": 0.56}}], "other_atoms_within_4_Å": {"columns": "the atom (and its neighbours), its distance from the defect in Å, C_Q in MHz in the perfect film in r²SCAN, the same here in r²SCAN, LAK and HSE06, and η here in r²SCAN", "rows": ["O 128 (Ga3) 1.55 6.22 6.77 6.51 6.86 0.02", "O 131 (Ga2Zn) 1.66 4.62 5.75 5.48 5.87 0.27", "Ga 35 (4 O) 1.72 -21.5 -20.2 -20.1 -20.9 0.88", "Ga 24 (4 O and 1 H, was 4 O) 1.94 -14.9 14.4 14.3 14.7 0.92", "Ga 20 (4 O) 1.97 29.9 -17.2 -17.1 -17.7 0.53", "Zn 52 (3 O, was 4 O) 2.14 46.5 51.5 52.3 52.0 0.62", "O 106 (Ga2Zn2) 2.21 2.76 2.62 2.54 2.71 0.37", "Ga 8 (4 O) 2.42 -11.4 17.3 17.5 18.3 0.85", "O 137 (Ga2Zn) 2.47 4.01 3.79 3.49 3.98 0.88", "O 157 (Ga2Zn) 2.68 4.33 -4.92 -4.69 -5.09 0.84", "O 120 (GaZn2) 2.73 5.09 5.27 4.93 5.40 0.53", "O 105 (Ga3) 2.79 5.56 5.51 5.13 5.73 0.78", "O 101 (Ga3) 2.79 5.86 6.43 6.01 6.64 0.07", "O 95 (Ga2Zn) 2.84 6.19 5.90 5.58 6.03 0.50", "O 90 (Ga2Zn) 2.91 5.27 4.85 4.47 5.08 0.38", "O 121 (Ga2Zn) 2.91 3.60 5.77 5.47 5.90 0.55", "O 129 (Ga2) 2.91 -3.78 -5.26 -4.97 -5.47 0.62", "O 160 (Ga3) 3.00 5.14 4.37 4.21 4.49 0.66", "O 96 (Ga2Zn) 3.02 4.40 4.66 4.56 4.73 0.69", "Ga 23 (4 O) 3.17 -13.1 -11.6 -11.5 -12.2 0.89", "Zn 60 (4 O) 3.17 17.7 -29.5 -29.6 -31.2 0.91", "Ga 10 (4 O) 3.20 14.5 8.6 8.5 9.0 0.85", "O 117 (Ga3) 3.22 6.27 6.14 5.70 6.38 0.29", "O 135 (Ga2Zn) 3.24 5.30 5.87 5.50 6.04 0.59", "Ga 22 (4 O) 3.25 7.3 4.8 4.7 4.8 0.31", "Ga 32 (4 O) 3.32 18.6 17.5 17.4 17.9 0.34", "Ga 41 (4 O) 3.34 12.7 17.3 17.4 17.9 0.94", "Zn 68 (4 O) 3.34 -15.9 -13.8 -13.8 -14.1 0.40", "O 136 (Ga2Zn) 3.36 4.98 4.48 4.10 4.71 0.08", "O 77 (Ga2Zn) 3.36 5.89 6.13 5.70 6.31 0.37", "Zn 66 (4 O) 3.37 -26.8 -24.3 -24.4 -25.4 0.41", "Zn 49 (4 O) 3.38 12.1 14.7 15.0 15.2 0.10", "O 103 (Ga3) 3.38 4.73 5.76 5.38 5.95 0.29", "O 154 (Ga2Zn) 3.43 5.28 5.60 5.23 5.77 0.44", "O 116 (Ga3) 3.48 4.95 4.99 4.70 5.15 0.49", "Ga 26 (4 O) 3.51 -21.1 -22.0 -22.0 -22.9 0.72", "O 86 (Ga3) 3.61 4.40 4.61 4.31 4.78 0.29", "Ga 0 (4 O) 3.66 20.7 20.2 20.3 21.1 0.46", "O 73 (Ga2Zn) 3.67 5.56 5.50 5.11 5.72 0.32", "O 161 (Ga2Zn) 3.80 5.10 5.69 5.33 5.87 0.17", "O 94 (Ga2Zn) 3.82 3.63 5.37 5.13 5.43 0.34", "Ga 42 (4 O) 3.86 24.1 22.1 22.1 22.5 0.55", "O 78 (GaZn2) 3.89 5.62 5.43 5.03 5.62 0.24", "Ga 6 (4 O) 3.96 20.8 -21.0 -21.1 -22.1 0.85", "Ga 21 (4 O) 3.97 9.3 17.8 17.7 18.6 0.36", "O 115 (Ga2Zn2) 3.98 -2.82 -2.83 -2.72 -2.95 0.59"]}, "run_times": ["r²SCAN ground state, with core levels and field gradients, in VASP, 2 runs (168 to 169 atoms): 411 to 597 s each on 16 vCPUs (AMD EPYC, Intel Xeon).", "LAK ground state, with core levels and field gradients, in VASP (169 atoms): 1,086 s on 16 vCPUs (AMD EPYC).", "HSE06 ground state, with core levels and field gradients, in VASP (169 atoms): 2,655 s on 16 vCPUs (AMD EPYC)."]}